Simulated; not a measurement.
{"formula": "Mg5HfIr6", "space_group": "Cmmm", "property": "relaxed structure and formation energy", "method": {"name": "r²SCAN", "program": "our DFT code", "known_error": "On alloys and other crystals with few anions or none in our tests, it missed measured formation enthalpies by 0.05 eV per atom and volumes by 1.5% on average. Its competing phases and elements may have used any of our builds. Put on one zero, their energies agreed within 0.13 meV per atom in nine of ten, but about one magnetic run in fifty ended in another state."}, "notes": ["A learned potential took the relaxation's first steps, and DFT finished it. No distortion of lower symmetry was looked for, except any that an order of spins or orbitals brings, so the crystal may be unstable against one.", "The values with spin–orbit coupling rest on a further run, with no atom moved. All the others leave it out. In our tests on six compounds, our DFT code and VASP differed by 0.01 eV per atom on average in the coupling's effect on the formation energy.", "The hull is built from a list of measured and predicted phases of these elements, in the same method. Most of those were relaxed by a learned potential and then loosely by DFT, which in a few left the potential's cell as it was.", "In our tests the cohesive energies of 22 transition metals missed by 0.4 eV per atom on average, and a compound carries its elements' errors in proportion.", "The states at the Fermi level are averaged over about 0.1 eV.", "A label such as Mg1 counts that element's sites, in the structure's order.", "The formation energy is relative to hcp Mg, hcp Hf and fcc Ir.", "Our list of phases has no other structure of this formula, so none was compared."], "values": {"formation_energy_eV_per_atom": -0.539, "energy_above_hull_meV_per_atom": 34, "cohesive_energy_eV_per_atom": 5.34, "band_gap_eV": 0.0, "states_at_fermi_level_per_eV_per_atom": 0.34, "unenhanced_sommerfeld_coefficient_mJ_per_K2_per_mol_of_atoms": 0.81, "density_g_per_cm3": 13.27, "volume_Å3_per_atom": 15.16, "magnetic_order": "none", "formation_energy_with_spin_orbit_eV_per_atom": -0.518, "band_gap_with_spin_orbit_eV": 0.0, "states_at_fermi_level_with_spin_orbit_per_eV_per_atom": 0.39, "dimensions_of_bonding": 3, "is_polar": false, "nearest_neighbours_Å": {"Mg–Ir": 2.67, "Hf–Ir": 2.71}, "neighbours": {"Mg1": "8 Ir (4 at 2.69 and 4 at 2.70 Å), 4 Mg at 3.11 Å and 2 Hf at 3.12 Å", "Mg2": "8 Ir (2 at 2.68, 2 at 2.69 and 4 at 2.70 Å) and 6 Mg (2 at 3.11, 2 at 3.12 and 2 at 3.13 Å)", "Mg3": "8 Ir (2 at 2.67, 4 at 2.71 and 2 at 2.73 Å), 4 Mg (2 at 3.07 and 2 at 3.12 Å) and 2 Hf at 3.14 Å", "Hf": "8 Ir at 2.71 Å and 6 Mg (2 at 3.12 and 4 at 3.14 Å)", "Ir1": "6 Mg (2 at 2.68, 2 at 2.69 and 2 at 2.73 Å), 2 Hf at 2.71 Å and 6 Ir (1 at 3.09, 4 at 3.12 and 1 at 3.15 Å)", "Ir2": "7 Mg at 2.67 to 2.71 Å, 1 Hf at 2.71 Å and 6 Ir at 3.09 to 3.15 Å"}, "lowest_mixture_of_other_formulas": [{"formula": "MgIr", "space_group": "Cmce", "share_of_atoms": 0.5, "formation_energy_eV_per_atom": -0.401, "structure_is_from": "the Materials Project"}, {"formula": "Mg2HfIr3", "space_group": "Cmmm", "share_of_atoms": 0.5, "formation_energy_eV_per_atom": -0.743, "structure_is_from": "Alexandria"}], "energy_above_that_mixture_meV_per_atom": 34}, "structure": {"cell": {"a": 4.415, "b": 13.204, "c": 6.239}, "sites": [["Mg", "2a", 0, 0, 0], ["Mg", "4i", 0, 0.3339, 0], ["Mg", "4j", 0, 0.3311, 0.5], ["Hf", "2d", 0, 0, 0.5], ["Ir", "4l", 0, 0.5, 0.2473], ["Ir", "8n", 0, 0.1673, 0.2478]], "relaxed_in": "r²SCAN", "before_relaxation": {"source": "a calculated one from the Alexandria database", "space_group": "Cmmm", "cell": {"a": 4.435, "b": 13.264, "c": 6.341}, "sites": [["Mg", "2a", 0, 0, 0], ["Mg", "4i", 0, 0.3331, 0], ["Mg", "4j", 0, 0.331, 0.5], ["Hf", "2d", 0, 0, 0.5], ["Ir", "4l", 0, 0.5, 0.2474], ["Ir", "8n", 0, 0.1666, 0.249]]}}, "notes_on_the_results": {"notes": ["No lower state came from starting with parallel spins."]}, "run_times": {"relaxation_and_ground_state": ["The learned potential PET-MAD, first guess at the structure, which DFT may not use (12 atoms): 21 s on 4 vCPUs (AMD EPYC).", "Our DFT code, r²SCAN single point, 5 runs (12 atoms): from 13 s (48 k-points, spin-polarised) to 57 s (200 k-points, spin-polarised, light settings) on 4 vCPUs (AMD EPYC), summing to 2.3 min.", "Our DFT code, r²SCAN relaxation, 2 runs (12 atoms, 4 steps): 9 s (192 k-points) and 16 s (480 k-points) on 16 vCPUs (AMD EPYC).", "Our DFT code, r²SCAN single point with band energies (12 atoms, 270 k-points, bands at 204 k-points): 19 s on 16 vCPUs (AMD EPYC).", "Our DFT code, r²SCAN single point with density of states (12 atoms, 135 k-points, 1,080-point k-mesh for the density of states): 10 s on 16 vCPUs (AMD EPYC).", "Our DFT code, r²SCAN+SOC single point with density of states (12 atoms, 135 k-points, 1,080-point k-mesh for the density of states): 46 s on 16 vCPUs (AMD EPYC).", "Together these used 37 vCPU-minutes."]}}